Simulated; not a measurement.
{"material": "A free film of θ (C2/m) Al2O3 with (001) faces, 6 layers of cations thick, in a 2×1 cell, at its crystal's own lattice, with 2 × (O replaced by NH) on each face of the cell", "series": ["A free film of θ (C2/m) Al2O3 with (001) faces, 6 layers of cations thick, in a 2×1 cell, at its crystal's own lattice, with both faces ended alike. What changes is the ending."], "method": "Plane-wave PAW DFT in VASP 6.6.1, with static nuclei and a 600 eV cutoff, on a neutral periodic film of Al24O32N4H4 with 14 Å of vacuum and a dipole correction. It was cut from the crystal's r²SCAN+rVV10 structure (indexed on a cell of 11.771, 2.904 and 5.610 Å at 90.0°, 104.0° and 90.0°), with a face of 5.807 × 6.062 Å at 76.1°. Energies are on a 2×2 k-mesh that is shifted off Γ. Levels are on a 2×2 one with Γ, which can miss a band's edge, and so are HSE06's energies, as differences from r²SCAN+rVV10's. One-shot HSE06 is HSE06's energy and levels on r²SCAN+rVV10's orbitals, without self-consistency. There is no vibrational energy, substrate or electrode. The learned potential PET-MAD, with an electrostatic term of ours, relaxed 956 arrangements of a face on 2 cuts of the crystal, with the inside held, and then 45 whole films. It also relaxed 3 starts made from the forms that like films take at another thickness or strain, in a smaller cell or in a like compound. With steps from PET-MAD, r²SCAN+rVV10 relaxed 5 structures, and this is the lowest that keeps the phase. The others ended +0.70, +1.75, +1.81 and +1.82 eV from it. No larger cell was searched, and no other phase unless this film or a like one fell into it. Its cations were cut only as they can be in the face's smallest cell. Every atom was free, with no symmetry. The other functionals' values are single points on that structure and on its crystal's. By our own marks, a film keeps its phase if at most a twentieth of its middle layers' bonds break, as few are new, and as vectors they lie within 0.35 Å of the crystal's on average. A bond that moves by over 1.2 Å counts as broken.", "known_errors": ["We have no measured energy for this sort of ending.", "The crystals' ionisation energies in HSE06, one-shot or self-consistent, against 9 from photoemission on oxides and GaN: 7% off on average (our mark is 10%), and 3 are too large in size; the changes between them are 71% off (mark 50%), and 24 of 27 go the right way. This missed our marks.", "A search with twice the effort, from another seed, found a lower form, by over 0.02 J/m², in 3 of 34 films with an ending or moved ions that keep their phase. The largest gain was 0.09 J/m², or 8% of their mean surface energy.", "The records give the forms so found, but a film with no such start may have missed as much.", "With hydrogen on the faces, the levels depend on which of several nearly tied arrangements is lowest. In 33 of our first 94 watered films with several forms, those within 0.1 eV of each other differed by over 0.5 eV in the vacuum's step, and by up to 1.9 eV, or 30% of an ionisation energy.", "In PBEsol, Quantum ESPRESSO's energies for each area differ from VASP's by 1.1% on average, in 82 of our bare films.", "On average over the 27 of our bare Al2O3 films that had both, one-shot HSE06 differs from self-consistent HSE06 by 0.2% in the energy for each area, +0.06 eV (+0.8%) in the ionisation energy and -0.01 eV (-0.2%) in the gap."], "thickness_at_the_crystal's_density_nm": 1.63, "r²SCAN+rVV10_phase": "Of the 56 bonds that its middle has as cut, it has broken 0, and it has made 0 new. As vectors they lie 0.05 Å from the crystal's. The coordination there is 4.9. So it keeps its phase.", "energies": {"about": "The film's energy over that of its crystal and the gases, for the area of its two faces, so it's their mean. The cell takes up 4 NH3 and gives off 4 H2O, as free molecules at 0 K.", "surface_energy_J_per_m2": {"r²SCAN+rVV10": 2.766, "r²SCAN": 2.584, "PBEsol": 2.393, "LDA": 2.57, "one-shot HSE06": 2.358, "spread_as_percent_of_the_main_value": 15}, "the_compound's_usual_phase": "α (corundum, R-3c)", "the_film's_energy_over_that_phase's_crystal_and_the_gases_meV_per_cation": {"r²SCAN+rVV10": 568.6, "r²SCAN": 514.0, "PBEsol": 520.0, "LDA": 584.7, "one-shot HSE06": 464.4}, "its_own_crystal's_part_of_that_meV_per_cation": {"r²SCAN+rVV10": 76.9, "r²SCAN": 54.6, "PBEsol": 94.7, "LDA": 127.8, "one-shot HSE06": 45.1}, "coverage": "5.85 × (O replaced by NH) per nm²", "energy_of_the_change_from_the_bare_film_eV": {"for": "each (O replaced by NH)", "r²SCAN+rVV10": 0.855, "r²SCAN": 0.891, "PBEsol": 0.729, "LDA": 0.709, "one-shot HSE06": 0.804, "methods_agree_on_the_sign": "yes"}}, "r²SCAN+rVV10_stress": {"about": "The film's stress beyond its crystal's, as the mean of its two faces. It's positive where a face would shrink, and x is along the cell's first axis.", "surface_stress_N_per_m": {"xx": -5.84, "yy": 1.23, "xy": 0.16}}, "levels_eV": {"the_top's_vacuum_over_the_bottom's": {"r²SCAN+rVV10": 0.0, "r²SCAN": 0.0, "PBEsol": 0.0, "LDA": 0.0}, "about_the_edges": "Against the vacuum beside each face. The film's own edges are its last filled and first empty levels, wherever in the film they lie. The crystal's edges are those of the bulk, placed by the mean potential at the middle layers' cations, so they leave out surface states and confinement.", "the_film's_own_edges": {"r²SCAN+rVV10": {"top": {"ionisation_energy": 5.83, "electron_affinity": 1.92}, "bottom": {"ionisation_energy": 5.83, "electron_affinity": 1.92}, "gap": 3.9}, "one-shot HSE06": {"top": {"ionisation_energy": 6.48, "electron_affinity": 1.77}, "bottom": {"ionisation_energy": 6.48, "electron_affinity": 1.78}, "gap": 4.71}}, "the_crystal's_edges": {"r²SCAN+rVV10": {"top": {"ionisation_energy": 7.3, "electron_affinity": 1.74}, "bottom": {"ionisation_energy": 7.3, "electron_affinity": 1.74}, "gap": 5.56}, "one-shot HSE06": {"top": {"ionisation_energy": 8.14, "electron_affinity": 1.57}, "bottom": {"ionisation_energy": 8.14, "electron_affinity": 1.58}, "gap": 6.57}}, "change_in_the_crystal's_ionisation_energy_from_the_bare_film_as_the_faces'_mean": {"r²SCAN+rVV10": -1.17, "one-shot HSE06": -1.18, "methods_agree_on_the_sign": "yes"}}, "r²SCAN+rVV10_structure": {"about": "Coordinations are Hoppe's effective ones, with their weighted bond lengths. An anion's charge is Bader's, with its hydrogens'. A face's anions are those down to 1.2 Å under its outer layer of cations.", "space_group_within_0.05_A": "P-1", "its_cut_leaves_two_like_faces": true, "the_crystal": {"coordination": 4.9, "bond_A": 1.85, "bader_charge_e": 2.5, "anions": ["8 O on 3 cations at 1.81 Å, -1.66 e", "4 O on 4 cations at 1.93 Å, -1.68 e"]}, "layers_of_cations_from_the_top": {"coordination": [3.9, 4.8, 4.9, 4.9, 4.8, 3.9], "bond_A": [1.803, 1.836, 1.851, 1.851, 1.836, 1.803], "bader_charge_e": [2.46, 2.5, 2.5, 2.5, 2.5, 2.46]}, "spacings_between_them_A": [2.804, 2.579, 2.832, 2.579, 2.804], "their_changes_from_the_crystal's_percent": [-1.2, -1.0, -0.2, -1.0, -1.2], "each_face's_anions_and_any_foreign_ones_inside": {"top": ["1 N on 3 cations at 1.79 Å, -2.34 e", "1 NH2 on 2 cations at 1.93 Å, -0.80 e", "1 O on 2 cations at 1.75 Å, -1.62 e", "3 O on 3 cations at 1.78 Å, -1.68 e"], "bottom": ["1 N on 3 cations at 1.79 Å, -2.34 e", "1 NH2 on 2 cations at 1.93 Å, -0.80 e", "1 O on 2 cations at 1.75 Å, -1.62 e", "3 O on 3 cations at 1.78 Å, -1.68 e"]}, "cell_A": [[5.807, 0.0, 0.0], [1.452, 5.886, 0.0], [0.0, 0.0, 30.9]], "fractional_positions": {"H": "0.8484 0.0864 0.7740; 0.1325 0.0976 0.7714; 0.6740 0.6767 0.2285; 0.9581 0.6877 0.2260", "N": "0.9813 0.1055 0.7538; 0.8304 0.6725 0.7345; 0.9757 0.1017 0.2654; 0.8249 0.6687 0.2462", "O": "0.4644 0.1082 0.7490; 0.3352 0.6670 0.7288; 0.6707 0.3221 0.6892; 0.1654 0.3284 0.6889; 0.5222 0.9052 0.6610; 0.0258 0.9043 0.6607; 0.3612 0.5566 0.6288; 0.8600 0.5575 0.6283; 0.7077 0.1694 0.5993; 0.2071 0.1699 0.5991; 0.5403 0.8361 0.5771; 0.0411 0.8357 0.5771; 0.3862 0.4533 0.5453; 0.8863 0.4531 0.5452; 0.7277 0.0865 0.5184; 0.2279 0.0865 0.5183; 0.5773 0.6871 0.4816; 0.0775 0.6871 0.4815; 0.9188 0.3204 0.4548; 0.4189 0.3202 0.4546; 0.7643 0.9379 0.4228; 0.2652 0.9375 0.4228; 0.5985 0.6038 0.4008; 0.0980 0.6043 0.4006; 0.9460 0.2164 0.3716; 0.4448 0.2172 0.3711; 0.7802 0.8697 0.3392; 0.2838 0.8687 0.3389; 0.6407 0.4455 0.3110; 0.1353 0.4519 0.3107; 0.4709 0.1070 0.2711; 0.3416 0.6659 0.2509", "Al": "0.9044 0.3787 0.7211; 0.5437 0.8471 0.7205; 0.4094 0.3593 0.7203; 0.0380 0.8309 0.7181; 0.6499 0.4018 0.6352; 0.1487 0.4027 0.6347; 0.7815 0.8691 0.6238; 0.2841 0.8687 0.6234; 0.9652 0.1376 0.5549; 0.4650 0.1380 0.5549; 0.5954 0.6167 0.5367; 0.0953 0.6168 0.5367; 0.7098 0.1566 0.4632; 0.2096 0.1568 0.4632; 0.3403 0.6355 0.4451; 0.8401 0.6359 0.4450; 0.5218 0.9051 0.3766; 0.0244 0.9048 0.3761; 0.6574 0.3711 0.3652; 0.1561 0.3720 0.3647; 0.7681 0.9433 0.2818; 0.3966 0.4148 0.2796; 0.2624 0.9269 0.2794; 0.9016 0.3955 0.2789"}}, "notes_on_the_results": {"doubts": ["It lies on another cut of the crystal than the one that breaks the fewest bonds, on which it ended higher or left its phase. Like films may lie on either cut, and a difference between them can be mainly due to that."]}, "run_times": ["a crystal's r²SCAN+rVV10 relaxation in VASP, with steps from PET-MAD (10 atoms): 394 s on 16 vCPUs (Intel Xeon).", "a search of the faces with the learned potential PET-MAD, 7 runs (30 to 64 atoms): 96 to 477 s each on 16 vCPUs (AMD EPYC, Intel Xeon).", "a film's r²SCAN+rVV10 relaxation in VASP, with steps from PET-MAD, 11 runs (30 to 64 atoms): 283 to 801 s each on 16 vCPUs (AMD EPYC, Intel Xeon).", "relaxations with the learned potential PET-MAD, 6 runs (30 to 64 atoms): 21 to 42 s each on 8 vCPUs (AMD EPYC, Intel Xeon).", "a film's single points in VASP, in r²SCAN+rVV10, r²SCAN, PBEsol and the LDA, with Bader's charges by critic2, 2 runs (30 to 64 atoms): 188 to 775 s each on 16 vCPUs (AMD EPYC, Intel Xeon).", "a film's one-shot HSE06 single point in VASP, after one in r²SCAN+rVV10, 2 runs (30 to 64 atoms): 105 to 304 s each on 16 vCPUs (AMD EPYC).", "a crystal's single points in VASP, in r²SCAN+rVV10, r²SCAN, PBEsol and the LDA, with Bader's charges by critic2, 2 runs (10 to 20 atoms): 132 to 176 s each on 16 vCPUs (AMD EPYC).", "a crystal's one-shot HSE06 single point in VASP, after one in r²SCAN+rVV10 (20 atoms): 112 s on 16 vCPUs (Intel Xeon).", "a crystal's one-shot HSE06 single point in VASP, after one in r²SCAN+rVV10, 3 runs (10 atoms): 70 to 212 s each on 8 vCPUs (AMD EPYC).", "a crystal's r²SCAN+rVV10 relaxation in VASP, with steps from PET-MAD (10 atoms): 409 s on 8 vCPUs (AMD EPYC).", "a crystal's single points in VASP, in r²SCAN+rVV10, r²SCAN, PBEsol and the LDA, with Bader's charges by critic2, 2 runs (10 atoms): 143 to 185 s each on 8 vCPUs (AMD EPYC).", "a film's HSE06 single point in VASP, after one in r²SCAN+rVV10 (30 atoms): 466 s on 32 vCPUs (AMD EPYC).", "a crystal's HSE06 single point in VASP, after one in r²SCAN+rVV10 (10 atoms): 370 s on 16 vCPUs (AMD EPYC).", "a molecule's r²SCAN+rVV10 relaxation in VASP, and its single points in the other functionals, 2 runs (3 to 4 atoms): 344 to 457 s each on 16 vCPUs (AMD EPYC, Intel Xeon)."]}